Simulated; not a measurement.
{"formula": "Zr2CoAu", "space_group": "P4/mmm", "property": "optical response and colour of a metal", "method": {"name": "r²SCAN", "program": "dft", "known_error": "In our tests on 21 metals, its reflectance near 633 nm missed the measured one by 4 percentage points in the median, but by 19 to 28 in copper, TiN and AuAl₂, and in an earlier test by 38 in VN."}, "notes": ["The spectrum is that of independent particles, without local fields or spin–orbit coupling. The free electrons' damping isn't calculated, but taken as 0.1 eV. The transitions between bands are smeared by 0.1 eV, and their lifetimes, which would smooth peaks and dips, are left out.", "A reflectance is a flat surface's at normal incidence, and the colour is that of its mirror reflection in daylight. They and ε are means over polarisations. The film is free-standing and has that mean ε, and the sunlight is AM1.5G. The sphere is far smaller than the wavelength, and a value for a range is a mean over photon energy. The dip is the lowest clear local minimum from 390 to 750 nm, and its place is only rough.", "r²SCAN puts the filled d bands of Au too high, so any transitions from them begin too low, in a true metal by some tenths of an eV. These are the figures of the magnetic order that is given, and can change much with that order. The plasma energy and colour can be far off if the moments are false.", "The lowest plasmon is taken as the first energy at which ε₁ rises through zero with an ε₂ under 2, or under 5 if that zero is sharp. The strongest peak of energy loss can lie far higher. Over 8 eV ε₁ often grazes zero, so the plasmon can be many eV wide, and another zero could have counted. Its energy hasn't been tested against measurement.", "The remaining notes are on the crystal's structure and ground state.", "r²SCAN puts the magnetic metals Cr, Fe and Co too low in energy beside many of their compounds, so one that has been made can seem unstable, most of all where that element is among its competing phases.", "r²SCAN can give a metal moments that are too large, or that the real one lacks, and can choose the wrong order."], "structure": {"cell": {"a": 3.233, "c": 6.993}, "sites": [["Zr", "2g", 0, 0, 0.2283], ["Co", "1c", 0.5, 0.5, 0], ["Au", "1d", 0.5, 0.5, 0.5]], "relaxed_in": "r²SCAN", "starting_structure": "a calculated one from the Alexandria database"}, "values": {"unscreened_plasma_energy_of_free_electrons_eV": 3.73, "least_unscreened_plasma_energy_over_polarisations_eV": 2.42, "polarisation_of_plasmon_and_onset": "across c", "lowest_plasmon_eV": 13.38, "interband_onset_eV": null, "reflectance_percent": {"450 nm": 40, "550 nm": 45, "633 nm": 49, "650 nm": 50}, "permittivity_at_633_nm": {"ε1": -0.94, "ε2": 14}, "dip_in_reflectance": {"wavelength_nm": 450, "reflectance_percent": 40}, "interband_ε2": {"0.5 eV": 107, "0.75 eV": 58, "1 eV": 37, "1.25 eV": 20, "1.5 eV": 16, "2 eV": 14, "3 eV": 13, "5 eV": 10}, "plasmonic_quality_−ε1/ε2_at_633_nm": 0.07, "colour_CIELAB": {"L*": 73, "a*": 0, "b*": 5, "C*": 5}, "sunlight_absorbed_by_an_opaque_piece_percent": 42, "daylight_through_a_10_nm_film_percent": 32, "width_of_hyperbolic_range_eV": 0.0, "absorption_of_a_small_sphere_in_water_um2_per_um3": {"400 to 700 nm": 17, "700 to 1350 nm": 6.7}, "mean_interband_ε2_from_800_to_2500_nm": 42}, "ground_state": {"method": "r²SCAN", "program": "dft", "energy_above_hull_meV_per_atom": 57, "magnetic_order": "antiferromagnetic"}, "notes_on_the_results": {"notes": ["The free electrons' plasma energy is 3.73 eV (4.2 across c and 2.4 along c). The plasmon is given for light polarised across c, where the crystal conducts best. That polarisation's ε₁ first rises through zero at 2.02 eV, but with an ε₂ of 14 that is too damped to count as a plasmon. The lowest zero that is sharp, or has little loss, is the plasmon at 13.38 eV.", "Up to 8 eV, the mean ε₂ of the transitions between bands has a local peak of 14 at 3.4 eV. For light polarised across c, the ε₂ of the transitions between bands is already over 1 at 0.3 eV, the lowest energy that is looked at, so no onset is given. A clear window, in which it stays under 1 just above the plasmon, is looked for only where the plasmon lies under 5 eV.", "At 633 nm, depending on the polarisation, it reflects 49% across c and 51% along c, a contrast of 2 points.", "The absorption of a small sphere of it in water has no strong, clear peak between 0.5 and 5 eV, but rises to 46 μm² per μm³ by 5 eV. The sphere's plasmon needs ε₁ near −3.5 and a small ε₂.", "From 4.93 eV to 5.65 eV, ε₁ is negative for one polarisation and positive for another, and that is the widest of several such stretches. But to count as hyperbolic it has to be larger in size than ε₂ in both, and no such range is 0.05 eV wide. Within that stretch it comes nearest at 5.20 eV, where ε is −1.4 + 10i across c and 1.8 + 9.0i along c.", "The remaining notes are on the crystal's structure and ground state.", "The crystal's relaxation began in space group P2/m with 4 atoms in the primitive cell, and ended within 0.03 Å of the higher symmetry of space group P4/mmm."]}, "run_times": {"this_property": ["r²SCAN single point with independent-particle optics (8 atoms, 1,452 k-points, 363-point k-mesh for the optics, 135 bands, k·p interpolation between the k-points, spin-polarised): 54 s on 16 vCPUs (AMD EPYC)."]}}